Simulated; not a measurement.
{"formula": "MgB2C2", "space_group": "Cmce", "property": "point defect", "of": {"defect": "Al on Mg's site", "site": ["Mg", "8d", 0.1523, 0, 0]}, "method": {"name": "HSE06 supercell at one k-point, with the atoms held where r²SCAN left them after a search in PBEsol, and corrected for its size", "program": "VASP 6.6.1, with our DFT code for the band gap and the permittivities, our DFT code for the step to the valence-band top, and pydefect 0.10.1 for the correction", "known_error": "Twenty donors' levels were 0.13 eV from measured ones on average, but the eight deeper than 0.1 eV were 0.3 off and the worst 1.2. Any check of this hybrid's levels against measurement, here or in the notes, used r²SCAN's step from the supercell's highest filled level to the valence-band top. None was repeated with the hybrid's own step, which is used here. That step is calculated in our DFT code, and is taken to be the same in VASP."}, "notes": ["Charges from +1 to −1 were calculated, in a supercell of 120 atoms whose images lie 10.3 Å apart. There, at one mean-value k-point, away from Γ, VASP relaxed nine defect structures with PBEsol, and then, with r²SCAN, the best at each charge that the defect held. A relaxation stops, often at its first step in the second functional, once it is predicted to gain under 4 meV more in the first or 8 meV in the second, and that gain is counted. One that runs out of steps may have up to 50 meV left. The size correction (after Kumagai and Oba) uses a static permittivity of 9.4 to 14.5 by axis. Of two sites it is on the one that is lowest at a charge of +1, by 0.49 eV in PBEsol. Its other charges were started only there, and on another site its levels may differ.", "Only the nearest neighbours are listed, so longer bonds may be left out.", "A shallow level's depth isn't the hybrid's own, since the model takes its mass and permittivity from the study in r²SCAN.", "The remaining notes are on the crystal's structure and ground state.", "The gap in r²SCAN is typically 20 to 30% too narrow, by our tests."], "caution": "Some of these results are doubtful; see the notes after them.", "values": {"host_band_gap_eV": 1.89, "stable_charges": null, "transition_levels": [{"charges": "+1/0", "above_valence_band_eV": 1.84, "below_conduction_band_eV": 0.05, "kind": "shallow donor"}]}, "structure": {"cell": {"a": 10.881, "b": 9.429, "c": 7.413}, "sites": [["Mg", "8d", 0.1523, 0, 0], ["Mg", "8f", 0, 0.221, 0.4893], ["B", "8e", 0.25, 0.0941, 0.25], ["B", "8f", 0, 0.0883, 0.2242], ["B", "16g", 0.1278, 0.1592, 0.7448], ["C", "8e", 0.25, 0.4267, 0.25], ["C", "8f", 0, 0.0795, 0.7696], ["C", "16g", 0.1245, 0.1746, 0.2238]], "relaxed_in": "r²SCAN", "starting_structure": "a calculated one from the Materials Project"}, "ground_state": {"method": "r²SCAN", "program": "our DFT code", "energy_above_hull_meV_per_atom": 0, "magnetic_order": "none"}, "notes_on_the_results": {"notes": ["VASP then ran HSE06 on two of the defect's structures and on the perfect cell, with the atoms held. Those are the states that were stable in r²SCAN or might become so, and the hybrid hasn't tested any other charge. The valence-band top is the perfect cell's highest level, moved by HSE06's own step from its k-point to the true top, and the gap of 1.9 eV is HSE06's by our DFT code. The step from the perfect cell's highest filled level to the valence-band top is 0.09 eV, by two HSE06 runs in our DFT code on r²SCAN's structures: the perfect supercell at its one k-point, and the crystal's own cell on a k-mesh. Having only one k-point shifts that level, usually downwards through the exact exchange, and counting the step from it cancels that error.", "The level (+1/0) is shallow: no deeper state of its electron was found, and a hydrogen-like model with a calculated band mass of 0.62 free-electron masses binds it by roughly 0.054 eV.", "Counting from the valence-band top, the study from r²SCAN's energies, in the same gap, has (+1/0) shallow, about 0.054 eV from the conduction-band bottom by a hydrogen-like model.", "At a charge of +1, it has 6 C at 2.12 to 2.43 Å and 6 B at 2.26 to 2.45 Å, where Mg had 6 C at 2.25 to 2.49 Å and 6 B at 2.31 to 2.49 Å.", "In HSE06 some of the charge is in a band at a charge of 0, so that state is left out.", "At a charge of −1 the extra electrons spread widely from each of the search's usual starting structures that settled in PBEsol, whose conduction band lies too low. So four distorted starting structures were relaxed again at a k-point where that band lies 0.22 eV higher. None gave a settled structure with those electrons localised in the gap. A DX centre isn't ruled out.", "These further numbers aren't settled. A state at a charge of 0 isn't counted, since some of the charge is in a band. If it is counted, then by HSE06's own states, at +1 and 0, (+1/0) lies 0.13 eV below the conduction-band bottom. The energy of so spread an electron depends on the cell. At its one k-point, the perfect crystal's lowest empty level lies 0.27 eV above the conduction-band bottom, and the electron gains up to 0.11 eV by exchange with itself.", "This study doesn't settle the stable charges, so no value is given for them."]}, "run_times": {"this_property": ["Our DFT code, r²SCAN single point (40 atoms, 32 k-points): 12 s on 4 vCPUs (AMD EPYC).", "Our DFT code, HSE06 single point with band energies (40 atoms, 48 k-points, bands at 3 k-points): 4.1 min on 16 vCPUs (AMD EPYC).", "Our DFT code, r²SCAN single point with band energies (40 atoms, 48 k-points, bands at 4 k-points): 7 s on 16 vCPUs (AMD EPYC).", "Our DFT code, r²SCAN DFPT Γ-point phonons, permittivity and Born charges with their ground state (40 atoms, 72 k-points, further k-points of its own for the field's response): 3.1 min on 16 vCPUs (AMD EPYC).", "pydefect, finite-size charge corrections, 9 runs: 2 to 4 s each on 4 vCPUs (AMD EPYC), summing to 23 s.", "Our DFT code, HSE06 single point of the perfect supercell for the step to the valence-band top (120 atoms, 1 k-point): 35 s on 16 vCPUs (Intel Xeon).", "Our DFT code, HSE06 single point with band edges for the step to the valence-band top (40 atoms, 64 k-points): 70 s on 16 vCPUs (Intel Xeon).", "Its runs, timed or not, include those on the perfect crystal, and the semilocal search for the defect's structures."]}}